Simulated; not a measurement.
{"formula": "ScMg2Bi", "space_group": "P4/mmm", "property": "optical response and colour of a metal", "method": {"name": "r²SCAN", "program": "dft", "known_error": "In our tests on 21 metals, its reflectance near 633 nm missed the measured one by 4 percentage points in the median, but by 19 to 28 in copper, TiN and AuAl₂, and in an earlier test by 38 in VN."}, "notes": ["The spectrum is that of independent particles, without local fields or spin–orbit coupling. The free electrons' damping isn't calculated, but taken as 0.1 eV. The transitions between bands are smeared by 0.1 eV, and their lifetimes, which would smooth peaks and dips, are left out.", "A reflectance is a flat surface's at normal incidence, and the colour is that of its mirror reflection in daylight. They and ε are means over polarisations. The film is free-standing and has that mean ε, and the sunlight is AM1.5G. The sphere is far smaller than the wavelength, and a value for a range is a mean over photon energy.", "The lowest plasmon is taken as the first energy at which ε₁ rises through zero with an ε₂ under 2, or under 5 if that zero is sharp. The strongest peak of energy loss can lie far higher. Over 8 eV ε₁ often grazes zero, so the plasmon can be many eV wide, and another zero could have counted. Its energy hasn't been tested against measurement."], "values": {"unscreened_plasma_energy_of_free_electrons_eV": 5.4, "polarisation_of_plasmon_and_onset": "none, as they are those of the mean ε", "lowest_plasmon_eV": 12.78, "interband_onset_eV": null, "reflectance_percent": {"450 nm": 48, "550 nm": 54, "633 nm": 51, "650 nm": 52}, "permittivity_at_633_nm": {"ε1": 0.25, "ε2": 16}, "interband_ε2": {"0.5 eV": 47, "0.75 eV": 22, "1 eV": 18, "1.25 eV": 17, "1.5 eV": 15, "2 eV": 16, "3 eV": 14, "5 eV": 6.9}, "colour_CIELAB": {"L*": 78, "a*": -3, "b*": 3, "C*": 5}, "sunlight_absorbed_by_an_opaque_piece_percent": 40, "daylight_through_a_10_nm_film_percent": 25, "width_of_hyperbolic_range_eV": 0.0, "absorption_of_a_small_sphere_in_water_um2_per_um3": {"400 to 700 nm": 17, "700 to 1350 nm": 7.3}, "mean_interband_ε2_from_800_to_2500_nm": 21}, "structure": {"cell": {"a": 4.431, "c": 4.751}, "sites": [["Sc", "1a", 0, 0, 0], ["Mg", "2e", 0, 0.5, 0.5], ["Bi", "1c", 0.5, 0.5, 0]], "relaxed_in": "r²SCAN", "starting_structure": "a calculated one from the Alexandria database"}, "ground_state": {"method": "r²SCAN", "program": "dft", "energy_above_hull_meV_per_atom": 147, "magnetic_order": "none"}, "notes_on_the_results": {"notes": ["The mean ε₁ first rises through zero at 1.93 eV, but with an ε₂ of 16 that is too damped to count as a plasmon. The lowest zero that is sharp, or has little loss, is the plasmon at 12.78 eV.", "The mean ε₂ of the transitions between bands is already over 1 at 0.3 eV, the lowest energy that is looked at, so no onset is given. A clear window, in which it stays under 1 just above the plasmon, is looked for only where the plasmon lies under 5 eV.", "At 633 nm, by axis, ε is −1.9 + 14i across c and 4.6 + 22i along c.", "The absorption of a small sphere of it in water has no strong, clear peak between 0.5 and 5 eV, but rises to 74 μm² per μm³ by 5 eV. The sphere's plasmon needs ε₁ near −3.5 and a small ε₂.", "From 1.42 eV to 2.21 eV, ε₁ is negative for one polarisation and positive for another, and that is the widest of several such stretches. But to count as hyperbolic it has to be larger in size than ε₂ in both, and no such range is 0.05 eV wide. Within that stretch it comes nearest at 1.68 eV, where ε is −4.5 + 15i across c and 5.3 + 20i along c."]}, "run_times": {"this_property": ["r²SCAN single point with independent-particle optics (4 atoms, 588 k-points, 294-point k-mesh for the optics, 56 bands, k·p interpolation between the k-points): 19 s on 4 vCPUs (AMD EPYC)."]}}